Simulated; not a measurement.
{"formula": "CaLa4Zn", "space_group": "P4/mmm", "property": "magnetic ground state among collinear orders", "method": {"name": "r²SCAN", "program": "dft", "known_error": "On metals with no moment on V to Ni or in an f shell in our tests, it told rightly whether a magnet has a net moment or is an antiferromagnet in 4 of 7, gave moments to 7 of 18 that have no magnetic order, and made weak magnets' moments several times too large. Its competing phases and elements may have used any of our builds. Put on one zero, their energies agreed within 0.13 meV per atom in nine of ten, but about one magnetic run in fifty ended in another state."}, "notes": ["The moments are spins alone, and a site's is that within a sphere whose radius is about 0.4 of its atom's shortest bond.", "A label such as La1 counts that element's sites, in the structure's order.", "r²SCAN can give a metal moments that are too large, or that the real one lacks, and can choose the wrong order."], "caution": "Some of these results are doubtful; see the notes after them.", "structure": {"cell": {"a": 3.807, "c": 14.657}, "sites": [["Ca", "1a", 0, 0, 0], ["La", "2g", 0, 0, 0.3759], ["La", "2h", 0.5, 0.5, 0.1982], ["Zn", "1d", 0.5, 0.5, 0.5]], "relaxed_in": "r²SCAN", "starting_structure": "a calculated one from the Alexandria database"}, "values": {"magnetic_order": "antiferromagnetic", "kind_of_order_is_decided_in_this_method": true, "net_moment_μB_per_formula_unit": 0.0, "site_moments_μB": {"La1": [0.09, -0.09], "La2": [0.08, -0.08], "Zn": [0.03, -0.03]}, "list_of_orders": [{"order": "the ground state's order (spins opposed in all of the La1–La1 pairs at 3.64 Å, half of the La1–La2 pairs at 3.73 Å and none of the La2–La2 pairs at 5.80 Å)", "energy_meV_per_magnetic_atom": -10.2}, {"order": "spins opposed in none of the La1–La1 pairs at 3.64 Å, half of the La1–La2 pairs at 3.73 Å and none of the La2–La2 pairs at 5.80 Å", "energy_meV_per_magnetic_atom": -7.1}, {"order": "spins opposed in all of the La1–La1 pairs at 3.64 Å, half of the La1–La2 pairs at 3.73 Å and all of the La2–La2 pairs at 5.80 Å", "energy_meV_per_magnetic_atom": -4.5}, {"order": "parallel spins (0.2 μB on La)", "energy_meV_per_magnetic_atom": 0}]}, "ground_state": {"method": "r²SCAN", "program": "dft", "energy_above_hull_meV_per_atom": 29}, "notes_on_the_results": {"notes": ["By their coarse meshes of k-points, the list's energies can be several meV off.", "Spins are opposed in all of the La1–La1 pairs at 3.64 Å and in half of the La1–La2 pairs at 3.75 Å.", "This is the lowest state found from 17 collinear starts. The list's distances and energies, per La, are from rougher runs with fewer k-points, on the structure relaxed from parallel spins. With the two compared states relaxed and with the full k-points, this state lies 10.7 meV per La below parallel spins. The list leaves out further states, from +2.6 up.", "In its magnetic order, a distortion strains the crystal by up to 0.4%, which is averaged out in the structure that is given."]}}